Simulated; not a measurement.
{"formula": "Na2MnTe2", "space_group": "Ibam", "property": "Bader charges", "method": {"name": "r²SCAN+rVV10, with Bader's analysis of the density", "program": "our DFT code", "known_error": "In our tests on over 100 crystals, our DFT code's and VASP's mean charges of an element differed by 0.01 e in the median, and by about 0.3 e at most, in perchlorates, where our DFT code's match a calculation with all the electrons."}, "notes": ["A Bader charge is not an oxidation state: in a salt it's usually smaller, and in an alloy it also counts how the atoms share the space.", "Our own script averages the atoms' charges, and gives any maximum of the density on a bond between two like atoms of a non-metal or metalloid to those atoms.", "The values leave out spin–orbit coupling.", "The remaining notes are on the crystal's structure and ground state.", "Without a U, the gap in r²SCAN+rVV10 of a compound with moments on an open d shell can be several times too narrow.", "r²SCAN+rVV10 can choose the wrong magnetic order, or give one to a crystal that really has none."], "values": {"mean_charges_e": {"Na": 0.85, "Mn": 0.82, "Te": -1.26}, "mean_basin_volumes_Å3": {"Na": 10.6, "Mn": 15.6, "Te": 53.3}}, "structure": {"cell": {"a": 7.104, "b": 12.727, "c": 6.343}, "sites": [["Na", "8j", 0.1639, 0.3643, 0], ["Mn", "4a", 0, 0, 0.25], ["Te", "8j", 0.2217, 0.1197, 0]], "relaxed_in": "r²SCAN+rVV10", "starting_structure": "a calculated one from the Alexandria database"}, "ground_state": {"method": "r²SCAN+rVV10", "program": "our DFT code", "energy_above_hull_meV_per_atom": 0, "magnetic_order": "antiferromagnetic"}, "run_times": {"this_property": ["Our DFT code, r²SCAN+rVV10 single point with Bader charges (20 atoms, 100 k-points, spin-polarised): 51 s on 16 vCPUs (Intel Xeon)."]}}